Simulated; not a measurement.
{"series": "recombinative desorption, as the cover of the other sites changes (reaction: Br* + H* → HBr(g); crystal: Si; face: (001)-2×1; at facing atoms of two dimer rows (Si–Br and Ge–H))", "what_changes": "the cover of the other sites", "about": "These values are gathered from the members' own records, and the series may have further members that aren't given here. A pair of members is compared in the methods that have both. The methods disagree on it if two put it in opposite orders, each by more than any stated margin, and it's otherwise too close to tell if one is within that margin. Signs are counted likewise. A percentage is null where the mean size is within the margin. Agreement between methods doesn't show that they're right.", "quantities": [{"quantity": "the largest rise on the whole way from the reactants to the products, any desorption included, in eV", "methods_and_checks": ["Plane-wave PAW DFT on slabs in VASP 6.6.1, with no zero-point terms. A learned potential proposed the structures, r²SCAN+rVV10 converged them, and any other method is a single point on those. This sort of step missed our check against measurements. Against 6 measured barriers to the desorption of H₂ from Si, Ge and diamond, and of HCl and HBr from Ge, with zero-point terms added and the lowest of our mechanisms for each, r²SCAN+rVV10 was off by 0.33 eV on average (15% of their mean size), and too high in 4. On the same structures the error was 0.34 eV (15%) in HSE06-D3(BJ), 0.43 eV (19%) in rev-vdW-DF2, 0.49 eV (21%) in RPBE. Of 8 differences over 0.3 eV between those cases, r²SCAN+rVV10 had the right sign in 8, and was off by 0.63 eV (39%) on average. Most of the references rest on desorption peaks with an assumed prefactor, and are uncertain by about 15%. The largest misses, on diamond, are each for one mechanism. These checks, and any counts of repeated searches, are from calculations in our DFT code, another code. On our DFT code's structures for 81 cases, VASP's barriers and energies differed from that code's by a mean 0.016 eV in r²SCAN+rVV10 (1.4% of their mean size), by 0.009 eV or less in HSE06-D3(BJ) and RPBE (under 1%), and by 0.031 eV in rev-vdW-DF2 (3%). In the 38 quickest of 64 cases that were repeated whole, r²SCAN+rVV10's values differed by a median 0.013 eV (1%). But three of those searches ended with another path or site, and had values up to fourfold, or 1.5 eV, apart. RPBE has no dispersion term, so can put a state that dispersion binds, as it does a large adsorbed molecule, far too high. The methods' agreement is therefore also counted without it."], "members": [{"member": "H", "note": "No saddle was found.", "r²SCAN+rVV10": 2.98, "HSE06-D3(BJ)": 3.04, "rev-vdW-DF2": 2.94, "RPBE": 2.51}, {"member": "none", "note": "No saddle was found. Its own record lists a doubt.", "r²SCAN+rVV10": 2.37, "HSE06-D3(BJ)": 2.33, "rev-vdW-DF2": 1.87, "RPBE": 1.47}], "agreement": {"margin": 0.03, "all methods but RPBE": {"on_each_member's_sign": {"agree": 2, "disagree": 0}, "on_each_pair's_order": {"agree": 1, "disagree": 0}}, "all methods": {"on_each_member's_sign": {"agree": 2, "disagree": 0}, "on_each_pair's_order": {"agree": 1, "disagree": 0}}, "HSE06-D3(BJ) against r²SCAN+rVV10": {"on_each_member's_sign": {"agree": 2, "disagree": 0}, "on_each_pair's_order": {"agree": 1, "disagree": 0}, "mean_difference": 0.01, "mean_absolute_difference_as_percent_of_the_mean_size": 1.9, "mean_absolute_difference_in_changes_between_members_as_percent_of_their_mean_size": 16.4}, "rev-vdW-DF2 against r²SCAN+rVV10": {"on_each_member's_sign": {"agree": 2, "disagree": 0}, "on_each_pair's_order": {"agree": 1, "disagree": 0}, "mean_difference": -0.27, "mean_absolute_difference_as_percent_of_the_mean_size": 10.1, "mean_absolute_difference_in_changes_between_members_as_percent_of_their_mean_size": 75.4}, "RPBE against r²SCAN+rVV10": {"on_each_member's_sign": {"agree": 2, "disagree": 0}, "on_each_pair's_order": {"agree": 1, "disagree": 0}, "mean_difference": -0.685, "mean_absolute_difference_as_percent_of_the_mean_size": 25.6, "mean_absolute_difference_in_changes_between_members_as_percent_of_their_mean_size": 70.5}}}, {"quantity": "the reaction energy, in eV", "methods_and_checks": ["Plane-wave PAW DFT on slabs in VASP 6.6.1, with no zero-point terms. A learned potential proposed the structures, r²SCAN+rVV10 converged them, and any other method is a single point on those. This sort of step missed our check against measurements. Against 6 measured barriers to the desorption of H₂ from Si, Ge and diamond, and of HCl and HBr from Ge, with zero-point terms added and the lowest of our mechanisms for each, r²SCAN+rVV10 was off by 0.33 eV on average (15% of their mean size), and too high in 4. On the same structures the error was 0.34 eV (15%) in HSE06-D3(BJ), 0.43 eV (19%) in rev-vdW-DF2, 0.49 eV (21%) in RPBE. Of 8 differences over 0.3 eV between those cases, r²SCAN+rVV10 had the right sign in 8, and was off by 0.63 eV (39%) on average. Most of the references rest on desorption peaks with an assumed prefactor, and are uncertain by about 15%. The largest misses, on diamond, are each for one mechanism. These checks, and any counts of repeated searches, are from calculations in our DFT code, another code. On our DFT code's structures for 81 cases, VASP's barriers and energies differed from that code's by a mean 0.016 eV in r²SCAN+rVV10 (1.4% of their mean size), by 0.009 eV or less in HSE06-D3(BJ) and RPBE (under 1%), and by 0.031 eV in rev-vdW-DF2 (3%). In the 38 quickest of 64 cases that were repeated whole, r²SCAN+rVV10's values differed by a median 0.013 eV (1%). But three of those searches ended with another path or site, and had values up to fourfold, or 1.5 eV, apart. RPBE has no dispersion term, so can put a state that dispersion binds, as it does a large adsorbed molecule, far too high. The methods' agreement is therefore also counted without it."], "members": [{"member": "H", "r²SCAN+rVV10": 2.98, "HSE06-D3(BJ)": 3.04, "rev-vdW-DF2": 2.94, "RPBE": 2.51}, {"member": "none", "note": "Its own record lists a doubt.", "r²SCAN+rVV10": 2.37, "HSE06-D3(BJ)": 2.33, "rev-vdW-DF2": 1.87, "RPBE": 1.47}], "agreement": {"margin": 0.03, "all methods but RPBE": {"on_each_member's_sign": {"agree": 2, "disagree": 0}, "on_each_pair's_order": {"agree": 1, "disagree": 0}}, "all methods": {"on_each_member's_sign": {"agree": 2, "disagree": 0}, "on_each_pair's_order": {"agree": 1, "disagree": 0}}, "HSE06-D3(BJ) against r²SCAN+rVV10": {"on_each_member's_sign": {"agree": 2, "disagree": 0}, "on_each_pair's_order": {"agree": 1, "disagree": 0}, "mean_difference": 0.01, "mean_absolute_difference_as_percent_of_the_mean_size": 1.9, "mean_absolute_difference_in_changes_between_members_as_percent_of_their_mean_size": 16.4}, "rev-vdW-DF2 against r²SCAN+rVV10": {"on_each_member's_sign": {"agree": 2, "disagree": 0}, "on_each_pair's_order": {"agree": 1, "disagree": 0}, "mean_difference": -0.27, "mean_absolute_difference_as_percent_of_the_mean_size": 10.1, "mean_absolute_difference_in_changes_between_members_as_percent_of_their_mean_size": 75.4}, "RPBE against r²SCAN+rVV10": {"on_each_member's_sign": {"agree": 2, "disagree": 0}, "on_each_pair's_order": {"agree": 1, "disagree": 0}, "mean_difference": -0.685, "mean_absolute_difference_as_percent_of_the_mean_size": 25.6, "mean_absolute_difference_in_changes_between_members_as_percent_of_their_mean_size": 70.5}}}]}